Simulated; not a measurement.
{"formula": "Sr11Au4In9", "space_group": "Cmmm", "property": "plasma frequency and Fermi velocity", "method": {"name": "r²SCAN", "program": "The DFT code and BoltzTraP2 26.3.1", "known_error": "In our tests on 28 metals, its plasma frequencies missed the measured ones by 13% in the median and were mostly too high, most of all in the magnets Fe and FeSn, at 1.7 and 2.6 times the measured."}, "notes": ["BoltzTraP2 interpolated the bands from 924 irreducible k-points. The sums over the Fermi surface are at 300 K, without spin–orbit coupling. The plasma frequency is Drude's, unscreened. All electrons are taken to have one mean free path λ, which isn't calculated. Correlations that make electrons heavier are left out."], "values": {"plasma_frequency_eV": 3.11, "rms_fermi_velocity_1e5_m_per_s": 5.35, "resistivity_times_mean_free_path_1e-16_ohm_m2": 30.2, "lowest_plasma_frequency_eV": 1.71, "highest_plasma_frequency_eV": 4.57, "resistivity_times_mean_free_path_along_best_axis_1e-16_ohm_m2": 15.6, "resistivity_times_mean_free_path_along_worst_axis_1e-16_ohm_m2": 75.0}, "structure": {"cell": {"a": 15.728, "b": 23.675, "c": 3.944}, "sites": [["Sr", "2a", 0, 0, 0], ["Sr", "4g", 0.3094, 0, 0], ["Sr", "4i", 0, 0.1625, 0], ["Sr", "4i", 0, 0.3753, 0], ["Sr", "8p", 0.2366, 0.1741, 0], ["Au", "8q", 0.1566, 0.3967, 0.5], ["In", "2c", 0.5, 0, 0.5], ["In", "8q", 0.0978, 0.2692, 0.5], ["In", "8q", 0.151, 0.0677, 0.5]], "relaxed_in": "r²SCAN", "starting_structure": "a calculated one from the Alexandria database"}, "ground_state": {"method": "r²SCAN", "program": "dft", "energy_above_hull_meV_per_atom": 33, "magnetic_order": "none"}, "notes_on_the_results": {"notes": ["The plasma frequency is 4.57 eV along c, 2.28 along a and 1.71 along b, with a root mean square of 3.11. On their own k-mesh, these sums have 0.40 states per eV and atom at the Fermi level.", "The resistivity times λ is 15.6 × 10⁻¹⁶ Ω m² along c, 45.6 along a and 75.0 along b, with a harmonic mean of 30.2."]}, "run_times": {"this_property": ["r²SCAN single point with band energies, 10 runs (24 atoms, 64 k-points): from 13 s (bands at 28 k-points) to 2.8 min (bands at 462 k-points) on 16 vCPUs, summing to 14 min.", "BoltzTraP2, band interpolation and Boltzmann transport, 5 runs (24 atoms): from 3 s (16 bands, 28 irreducible k-points) to 9 s (16 bands, 924 irreducible k-points) on 4 vCPUs (AMD EPYC), summing to 25 s.", "Together these used 3.9 vCPU-hours."]}}